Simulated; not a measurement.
{"formula": "MoPd6Al", "space_group": "P4/mmm", "property": "orbital make-up of the electronic states", "method": {"name": "r²SCAN, with Löwdin's projections of the states", "program": "our DFT code", "known_error": "In our tests on 61 crystals, our DFT code and VASP agreed within 0.05 eV on a centre and 1 point on a share nine times in ten, but another choice of orbitals often changes a share by 10 to 60% of itself, and typically moves a centre by 0.1 eV, or by 0.3 for an early metal's d and 0.7 for a metal's p."}, "notes": ["Our DFT code projects the states on free atoms' orbitals, made orthogonal by Löwdin's method, and our own script averages over energy, so counts and shares are approximate.", "A shell's centre is the mean energy of the middle 80% of its filled states, over all its element's atoms, and its marks are the means around their 10% and 90% points. Its count includes its share of the bonds, so a formally empty shell has one too.", "Energies are from the Fermi level, and states are counted down to −12 eV, or −17 for Mo 4d and Al 3p. A shell may have gaps between its marks, so its centre is a mean and needn't be a level. Weight in a distant band can pull a mark far out, and the centre too.", "Densities of states are of both spins, and are converged to about 5%, except beside narrow peaks and in dips. Those at the Fermi level are averaged over about 0.1 eV, so beside a steep edge they take in its tail.", "The rest of the states lies in shells that aren't named, such as most elements' outer s, or in no orbital, as between the atoms. Most metals' empty p shells aren't projected on, so their neighbours' counts and shares take in part of that weight.", "The remaining notes are on the crystal's structure and ground state.", "r²SCAN can give a metal moments that are too large, or that the real one lacks, and can choose the wrong order."], "structure": {"cell": {"a": 3.888, "c": 7.79}, "sites": [["Mo", "1a", 0, 0, 0], ["Pd", "1c", 0.5, 0.5, 0], ["Pd", "1d", 0.5, 0.5, 0.5], ["Pd", "4i", 0, 0.5, 0.2491], ["Al", "1b", 0, 0, 0.5]], "relaxed_in": "r²SCAN", "starting_structure": "a calculated one from the Alexandria database"}, "values": {"filled_shells": {"Mo 4d": {"electrons_per_atom": 5.0, "centre_eV": -3.0, "lower_mark_eV": -5.6, "upper_mark_eV": -0.4}, "Pd 4d": {"electrons_per_atom": 9.3, "centre_eV": -3.36, "lower_mark_eV": -5.4, "upper_mark_eV": -1.3}, "Al 3p": {"electrons_per_atom": 1.9, "centre_eV": -4.2, "lower_mark_eV": -6.2, "upper_mark_eV": -1.3}}, "states_at_the_fermi_level_per_eV_per_atom": 0.42, "mean_states_per_eV_per_atom_in_ranges_from_the_fermi_level": {"−1.5 to 0 eV": 0.78, "−0.3 to 0 eV": 0.4, "0 to 0.3 eV": 0.48, "0 to 1.5 eV": 0.68}, "shares_at_the_fermi_level_percent": {"Mo 4d": 44, "Pd 4d": 39, "Al 3p": 9, "the rest": 8}, "states_at_the_fermi_level_per_eV_per_atom_of_its_element": {"Mo 4d": 1.47, "Pd 4d": 0.22, "Al 3p": 0.3}}, "ground_state": {"method": "r²SCAN", "program": "our DFT code", "energy_above_hull_meV_per_atom": 47, "magnetic_order": "antiferromagnetic"}, "notes_on_the_results": {"notes": ["Within 1.5 eV of the Fermi level the density of states, per eV and atom and averaged over about 0.1 eV, is highest (1.16) at −1.35 eV. Within 1.5 eV of the Fermi level it is lowest (0.34) at the upper end of that range."]}, "run_times": {"this_property": ["Our DFT code, r²SCAN single point with density of states (16 atoms, 243 k-points, 1,445-point k-mesh for the density of states, spin-polarised): 41 s on 16 vCPUs (AMD EPYC)."]}}